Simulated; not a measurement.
{"formula": "TiNbPd2", "space_group": "Pmmm", "property": "relaxed structure and formation energy", "method": {"name": "r²SCAN", "program": "dft", "known_error": "On alloys and other crystals with few anions or none in our tests, it missed measured formation enthalpies by 0.05 eV per atom and volumes by 1.5% on average. Its competing phases and elements may have used any of our builds. Put on one zero, their energies agreed within 0.13 meV per atom in nine of ten, but about one magnetic run in fifty ended in another state."}, "notes": ["A learned potential took the relaxation's first steps, and DFT finished it. No distortion of lower symmetry was looked for, except any that an order of spins or orbitals brings, so the crystal may be unstable against one.", "The hull is built from a list of measured and predicted phases of these elements, in the same method. Most of those were relaxed by a learned potential and then loosely by DFT, which in a few left the potential's cell as it was.", "In our tests the cohesive energies of 22 transition metals missed by 0.4 eV per atom on average, and a compound carries its elements' errors in proportion.", "The states at the Fermi level are averaged over about 0.1 eV.", "The formation energy is relative to ω-Ti (lower in r²SCAN than its usual form), bcc Nb and fcc Pd (ferromagnetic in r²SCAN, unlike the real metal; the moments lower that metal by about 10 meV per Pd atom).", "Our list of phases has no other structure of this formula, so none was compared.", "r²SCAN can give a metal moments that are too large, or that the real one lacks, and can choose the wrong order."], "values": {"formation_energy_eV_per_atom": -0.41, "energy_above_hull_meV_per_atom": 80, "cohesive_energy_eV_per_atom": 5.24, "band_gap_eV": 0.0, "states_at_fermi_level_per_eV_per_atom": 0.72, "unenhanced_sommerfeld_coefficient_mJ_per_K2_per_mol_of_atoms": 1.7, "density_g_per_cm3": 9.32, "volume_Å3_per_atom": 15.75, "magnetic_order": "antiferromagnetic", "kind_of_order_is_decided_in_this_method": true, "net_moment_μB_per_formula_unit": 0.0, "dimensions_of_bonding": 3, "is_polar": false, "nearest_neighbours_Å": {"Pd–Pd": 2.76, "Ti–Nb": 2.8}, "neighbours": {"Ti": "2 Nb at 2.80 Å, 2 Ti at 2.80 Å and 8 Pd at 2.81 Å [cuboctahedron]", "Nb": "2 Ti at 2.80 Å, 2 Nb at 2.80 Å and 8 Pd at 2.83 Å [cuboctahedron]", "Pd": "4 Pd (1 at 2.76, 2 at 2.80 and 1 at 2.84 Å), 4 Ti at 2.81 Å and 4 Nb at 2.83 Å [cuboctahedron]"}, "lowest_mixture_of_other_formulas": [{"formula": "TiPd2", "space_group": "Immm", "share_of_atoms": 0.6, "formation_energy_eV_per_atom": -0.649, "structure_is_from": "the Materials Project"}, {"formula": "Nb15Pd", "space_group": "Pm-3m", "share_of_atoms": 0.267, "formation_energy_eV_per_atom": -0.062, "structure_is_from": "our own calculations"}, {"formula": "Ti3Pd5", "space_group": "P4/mmm", "share_of_atoms": 0.133, "formation_energy_eV_per_atom": -0.63, "structure_is_from": "the Materials Project"}], "energy_above_that_mixture_meV_per_atom": 80}, "structure": {"cell": {"a": 2.805, "b": 4.009, "c": 5.602}, "sites": [["Ti", "1a", 0, 0, 0], ["Nb", "1c", 0, 0, 0.5], ["Pd", "2t", 0.5, 0.5, 0.2466]], "relaxed_in": "r²SCAN", "before_relaxation": {"source": "a calculated one from the Alexandria database", "space_group": "Pmmm", "cell": {"a": 2.823, "b": 4.058, "c": 5.597}, "sites": [["Ti", "1a", 0, 0, 0], ["Nb", "1c", 0, 0, 0.5], ["Pd", "2t", 0.5, 0.5, 0.2462]]}}, "run_times": {"relaxation_and_ground_state": ["The learned potential PET-MAD, first guess at the structure, which DFT may not use (4 atoms): 13 s on 4 vCPUs (Intel Xeon).", "r²SCAN single point, 11 runs: from 4 s (4 atoms, 490 k-points, light settings) to 12 s (8 atoms, 280 k-points, spin-polarised, light settings) on 4 vCPUs, summing to 86 s.", "r²SCAN single point (8 atoms, 648 k-points, spin-polarised): 13 s on 16 vCPUs (Intel Xeon).", "r²SCAN relaxation, 4 runs (spin-polarised): from 6 s (4 atoms, 600 k-points, 4 steps) to 20 s (8 atoms, 336 k-points, 5 steps) on 16 vCPUs, summing to 53 s.", "r²SCAN single point, 4 runs (8 atoms, spin-polarised, light settings): from 19 s (300 k-points) to 35 s (280 k-points) on 4 vCPUs (AMD EPYC), summing to 97 s.", "r²SCAN single point with band energies (8 atoms, 648 k-points, bands at 267 k-points, spin-polarised): 10 s on 16 vCPUs (AMD EPYC).", "Together these used 33 vCPU-minutes."]}}